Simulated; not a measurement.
{"formula": "K3U2TiS6", "space_group": "C2/m", "property": "band gap", "method": {"name": "HSE06, without phonons or spin–orbit coupling", "program": "dft", "known_error": "We have no test on such magnets, and in our tests on four magnetic dioxides of actinides HSE06 missed the measured gap by 0.3 eV on average."}, "notes": ["The least direct gap is taken within one spin.", "HSE06's band edges were sought on its k-mesh, at points where the ground state's bands lie at or near their edges, and where its own levels pointed to a narrower gap. So a place that symmetry doesn't fix is usually taken from those bands, and is only rough.", "HSE06 can hold up moments and open a false gap in a compound that is really a metal, as many with one d electron or a mixed valence are.", "HSE06 with spin–orbit coupling isn't set up here for magnets.", "Spin–orbit coupling, which is left out, splits a partly filled f shell, and may change this gap markedly.", "Coordinates of k are in the reciprocal axes of the conventional cell.", "The remaining notes are on the crystal's structure and ground state.", "A partly filled 5f shell has several states in r²SCAN, and a calculation can end in one that is up to 0.1 eV per atom above the lowest, with another gap and another ranking of the magnetic orders.", "The ground state's moments on uranium are the spins alone, without the orbital moments that spin–orbit coupling brings. The real moments on uranium, and their order, may be quite different, or they may vanish.", "r²SCAN puts the filled 5f levels of uranium too high and the empty ones too low, which can close a gap, and then makes its magnetic order unreliable.", "Without a U, r²SCAN can turn an insulating sulfide or selenide with moments into a metal, as r²SCAN did GaV₄S₈ in our tests, though most such metals had no gap in HSE06 either.", "r²SCAN can give a metal moments that are too large, or that the real one lacks, and can choose the wrong order."], "caution": "Some of these results are doubtful; see the notes after them.", "structure": {"cell": {"a": 6.895, "b": 11.943, "c": 7.686, "beta": 107.41}, "sites": [["K", "2a", 0, 0, 0], ["K", "4g", 0, 0.3331, 0], ["U", "4h", 0, 0.1667, 0.5], ["Ti", "2d", 0, 0.5, 0.5], ["S", "4i", 0.2486, 0, 0.7002], ["S", "8j", 0.2259, 0.3409, 0.7004]], "relaxed_in": "r²SCAN", "starting_structure": "a calculated one from the Alexandria database"}, "values": {"band_gap_eV": 0.55, "gap_type": "indirect", "valence_top_at": "near k = (0.5, 0, 0.08)", "conduction_bottom_at": "near k = (0.56, 0.32, −0.52)", "least_direct_gap_eV": 0.58, "least_direct_gap_at": "near k = (0.52, 0, 0.13)", "band_gap_with_spin_orbit_eV": null}, "ground_state": {"method": "r²SCAN", "program": "dft", "energy_above_hull_meV_per_atom": 34, "band_gap_eV": 0.0, "band_gap_with_spin_orbit_eV": 0.0, "magnetic_order": "ferromagnetic", "kind_of_order_is_decided_in_this_method": false}, "notes_on_the_results": {"notes": ["Both edges belong to the majority spin.", "HSE06's state is the lower of two that were found with the d or f orbitals filled differently, by 6 meV per atom.", "The structure was relaxed as a metal's, since r²SCAN leaves it no gap.", "The remaining notes are on the crystal's structure and ground state.", "The magnetic order is undecided, since the lowest states are too close to rank with confidence."]}, "run_times": {"this_property": ["HSE06 single point with band energies (12 atoms, 4×4×4 k-mesh, bands at 5 k-points, spin-polarised): 25 min on 16 vCPUs (Intel Xeon).", "HSE06 single point with band energies, 3 runs (12 atoms, 4×4×4 k-mesh, spin-polarised): from 12 min (bands at 5 k-points) to 18 min (bands at 17 k-points) on 32 vCPUs (Intel Xeon), summing to 45 min.", "PBEsol+U single point, 6 runs (12 atoms, 12 k-points, spin-polarised): 33 s to 10 min each on 4 vCPUs (Intel Xeon), summing to 22 min.", "PBEsol+U search for the lowest filling of the orbitals (12 atoms, 12 k-points, spin-polarised, light settings): 4.7 min on 4 vCPUs (Intel Xeon).", "Together these used 33 vCPU-hours."]}}